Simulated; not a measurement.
{"formula": "Mg2CdO3", "space_group": "P-3m1", "property": "point defect", "of": {"defect": "interstitial H"}, "method": {"name": "DD-RSH-CAM supercell at one k-point, with the atoms held where r²SCAN left them after a search in PBEsol, and corrected for its size", "program": "VASP 6.6.1, with our DFT code for the band gap and the permittivities, and pydefect 0.10.1 for the correction", "known_error": "Hydrogen's levels were 0.13 eV from measured ones on average in eight semiconductors, though in wide gaps it came out deep where a shallow state is also seen."}, "notes": ["Charges from +1 to −1 were calculated, in a supercell of 72 atoms whose images lie 9.9 Å apart. There, at one mean-value k-point, away from Γ, VASP relaxed twelve defect structures with PBEsol, and then, with r²SCAN, the best at each charge that the defect held. A relaxation stops, often at its first step in the second functional, once it is predicted to gain under 4 meV more in the first or 8 meV in the second, and that gain is counted. One that runs out of steps may have up to 50 meV left. The size correction (after Kumagai and Oba) uses a static permittivity of 12.3 to 13.3 by axis.", "VASP then ran DD-RSH-CAM on four of the defect's structures and on the perfect cell, with the atoms held. Those are the states that were stable in r²SCAN or might become so, and the hybrid hasn't tested any other charge. The valence-band top is the perfect cell's highest level, moved by r²SCAN's step from its k-point to the true top, and the gap of 5.0 eV is DD-RSH-CAM's by our DFT code. DD-RSH-CAM's share of exact exchange falls from 100% at short range to 26% at long range, which is the inverse of the crystal's electronic permittivity, and is half way between at 0.3 Å.", "Only its likeliest places were calculated, so a lower one may have been missed. Only the nearest neighbours are listed, so longer bonds may be left out.", "In our tests on nine oxides of Zn, Cd or main-group metals, DD-RSH-CAM's gap was always wider than the measured one, by 0.7 eV on average. So this gap may be too wide, and levels may lie nearer one edge or both than is given.", "The remaining notes are on the crystal's structure and ground state.", "The gap in r²SCAN is typically 20 to 30% too narrow, by our tests."], "caution": "Some of these results are doubtful; see the notes after them.", "values": {"host_band_gap_eV": 5.0, "stable_charges": [1, -1], "further_charges_may_be_stable": true, "transition_levels": [{"charges": "+1/-1", "above_valence_band_eV": 4.84, "below_conduction_band_eV": 0.16}]}, "structure": {"cell": {"a": 3.08, "c": 7.702}, "sites": [["Mg", "2d", "1/3", "2/3", 0.344], ["Cd", "1a", 0, 0, 0], ["O", "1b", 0, 0, 0.5], ["O", "2d", "1/3", "2/3", 0.8055]], "relaxed_in": "r²SCAN", "starting_structure": "a calculated one from the Open Quantum Materials Database"}, "ground_state": {"method": "r²SCAN", "program": "our DFT code", "energy_above_hull_meV_per_atom": 53, "magnetic_order": "none"}, "notes_on_the_results": {"notes": ["As the Fermi level rises through the gap, the defect's charge goes from +1 to −1. (+1/−1) lies 4.84 eV above the valence-band top and 0.16 eV below the conduction-band bottom. It takes more than one electron at once (negative U), and there the charge 0 lies 0.13 eV higher by a hydrogen-like estimate.", "Counting from the valence-band top, the study from r²SCAN's energies, in HSE06's gap of 3.6 eV, has (+1/0) shallow, about 0.026 eV from the conduction-band bottom by a hydrogen-like model.", "At a charge of +1, it has 1 O at 0.96 Å. At a charge of −1, it has 3 Cd at 1.84 Å, 1 Mg at 2.10 Å and 2 O at 2.22 Å.", "A charge of 0 came out stable in r²SCAN, and here its energy is only an estimate, so the level that skips it may be false."]}, "run_times": {"this_property": ["Our DFT code, r²SCAN DFPT permittivity and Born charges with their ground state (6 atoms, 243 k-points, further k-points of its own for the field's response): 16 s on 4 vCPUs (AMD EPYC).", "Our DFT code, RPA@r²SCAN dielectric matrix at one q-point with its ground state (6 atoms, 9 k-points, 568 empty bands, 150 eV screening cutoff): 6 s on 4 vCPUs (Intel Xeon).", "Our DFT code, DD-RSH-CAM single point (6 atoms, 144 k-points): 16 s on 16 vCPUs (Intel Xeon).", "Our DFT code, DD-RSH-CAM's screened stand-in single point with band energies (6 atoms, 144 k-points, bands at 3 k-points): 24 s on 16 vCPUs (Intel Xeon).", "Our DFT code, r²SCAN single point (6 atoms, 144 k-points): 4 s on 4 vCPUs (Intel Xeon 6975P-C).", "Our DFT code, HSE06 single point with band energies (6 atoms, 144 k-points, bands at 3 k-points): 22 s on 16 vCPUs (Intel Xeon).", "Our DFT code, r²SCAN single point with band energies (6 atoms, 400 k-points, bands at 4 k-points): 8 s on 4 vCPUs (Intel Xeon).", "Our DFT code, r²SCAN DFPT Γ-point phonons, permittivity and Born charges with their ground state (6 atoms, 243 k-points, further k-points of its own for the field's response): 14 s on 16 vCPUs (AMD EPYC).", "pydefect, finite-size charge corrections, 14 runs: 2 to 3 s each on 4 vCPUs (AMD EPYC), summing to 33 s.", "Its runs, timed or not, include those on the perfect crystal, and the semilocal search for the defect's structures."]}}